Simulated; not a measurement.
{"formula": "MgTi23O40", "space_group": "Cm", "property": "effective masses", "method": {"name": "r²SCAN+U without spin–orbit coupling or phonons, as the bare bands' conductivity masses, averaged over each edge's carriers at 300 K", "program": "The DFT code and BoltzTraP2 26.3.1"}, "notes": ["A carrier's mass is the harmonic mean over directions.", "The distance to the next band is the least at one k-point, among the states within 0.1 eV of the edge.", "The moments are held in their order, which a real crystal may have lost at 300 K. Another order, even of nearly the same energy, can halve or double a heavy mass.", "Values are capped at 50 mₑ. A heavier mass is only rough, and the interpolation's noise can make it far too light.", "The calculated cell is nearly 8 copies of a smaller one. That folds the bands, so the next band can be the same one, brought from another wavevector.", "These masses can depend strongly on the U, and with the same U two codes differed by a quarter in one of our tests. Real carriers in such a crystal may hop as small polarons, which are left out.", "The remaining notes are on the crystal's structure and ground state.", "r²SCAN+U can choose the wrong magnetic order, or give one to a crystal that really has none.", "A U can give moments to a compound with one d electron that really has none, as it does the metal SrVO₃, and VO₂, whose ions really pair."], "caution": "Some of these results are doubtful; see the notes after them.", "structure": {"cell": {"a": 10.607, "b": 19.983, "c": 7.658, "beta": 111.13}, "sites": [["Mg", "2a", -0.0085, 0, -0.0054], ["Ti", "2a", 0.0001, 0, 0.499], ["Ti", "2a", 0.5004, 0, -0.0019], ["Ti", "2a", 0.4931, 0, 0.4966], ["Ti", "4b", 0.1138, 0.2502, 0.3061], ["Ti", "4b", 0.113, 0.2503, 0.8076], ["Ti", "4b", 0.1664, 0.0934, 0.3276], ["Ti", "4b", 0.169, 0.0921, 0.8355], ["Ti", "4b", 0.1689, 0.4073, 0.3348], ["Ti", "4b", 0.1695, 0.4068, 0.8338], ["Ti", "4b", 0.442, 0.1569, 0.9697], ["Ti", "4b", 0.4419, 0.1568, 0.4697], ["Ti", "4b", 0.4456, 0.343, 0.4723], ["Ti", "4b", 0.4416, 0.3444, 0.9693], ["O", "2a", 0.0683, 0, 0.2948], ["O", "2a", 0.0657, 0, 0.7689], ["O", "2a", 0.5733, 0, 0.2877], ["O", "2a", 0.5747, 0, 0.7847], ["O", "4b", 0.0363, 0.2491, 0.5177], ["O", "4b", 0.0358, 0.2503, 0.0187], ["O", "4b", 0.1107, 0.0892, 0.0625], ["O", "4b", 0.1131, 0.0888, 0.5486], ["O", "4b", 0.116, 0.4109, 0.0503], ["O", "4b", 0.1085, 0.4098, 0.5609], ["O", "4b", 0.2683, 0.3165, 0.3852], ["O", "4b", 0.2542, 0.1812, 0.3737], ["O", "4b", 0.2537, 0.3181, 0.8731], ["O", "4b", 0.2668, 0.1848, 0.8871], ["O", "4b", 0.3421, 0.4328, 0.9177], ["O", "4b", 0.3553, 0.0683, 0.9283], ["O", "4b", 0.3422, 0.0653, 0.418], ["O", "4b", 0.3602, 0.4336, 0.4304], ["O", "4b", 0.4959, 0.3393, 0.2537], ["O", "4b", 0.5017, 0.1594, 0.2426], ["O", "4b", 0.5011, 0.3407, 0.743], ["O", "4b", 0.4936, 0.1614, 0.7531]], "relaxed_in": "r²SCAN+U (U = 1.4 eV on Ti)", "starting_structure": "a calculated one from the Materials Project"}, "values": {"electron_mass_mₑ": "over 50", "electron_masses_by_direction_mₑ": {"along b": 42, "at 9° from c": "over 50", "at 9° from the normal to the bc plane": "over 50"}, "electron_density_of_states_mass_mₑ": 14, "effective_density_of_conduction_states_at_300_K_per_cm3": 1.3e+21, "distance_to_the_next_conduction_band_of_its_spin_eV": 0.0, "hole_mass_mₑ": "over 50", "hole_masses_by_direction_mₑ": {"at 7° from the normal to the ab plane": 46, "along b": "over 50", "at 7° from a": "over 50"}, "hole_density_of_states_mass_mₑ": 12, "effective_density_of_valence_states_at_300_K_per_cm3": 1.1e+21, "distance_to_the_next_valence_band_of_its_spin_eV": 0.0}, "ground_state": {"method": "r²SCAN+U", "program": "dft", "energy_above_hull_meV_per_atom": 0, "magnetic_order": "antiferromagnetic", "kind_of_order_is_decided_in_this_method": false}, "notes_on_the_results": {"notes": ["Electrons: 42.5 mₑ along b, 56 at 9° from c and 97 at 9° from the normal to the bc plane, with a harmonic mean of 58. Their density-of-states mass, with all bands and valleys, is 14.2 mₑ. At the edge's own wavevector, the next band of its spin lies 0.07 eV higher. Among the states within 0.1 eV of the edge, that vertical distance falls to zero.", "Holes: 46.4 mₑ at 7° from the normal to the ab plane, 53 along b and 110 at 7° from a, with a harmonic mean of 61. Their density-of-states mass, with all bands and valleys, is 12.2 mₑ. At the edge's own wavevector, the next band of its spin lies 0.03 eV lower. Among the states within 0.1 eV of the edge, that vertical distance falls to zero.", "The gap of these bands, 0.82 eV, is well under HSE06's, 1.59, but HSE06 can overstate the gaps of such compounds, so either may be the nearer.", "The interpolation failed our checks on a uniform k-mesh of 40 points, so these masses are from one of 96, with any finer points near the band edges.", "The remaining notes are on the crystal's structure and ground state.", "The magnetic order is undecided, since the lowest states are too close to rank with confidence.", "Against the structure on which the magnetic orders were first compared, the lowest one's relaxation shifts atoms by up to 0.12 Å."], "on_the_method": {"known_error": "We have no test on magnets or on bands as narrow as its electrons' and holes', whose masses depend strongly on the functional and the U, and whose real carriers often hop as small polarons."}}, "run_times": {"this_property": ["r²SCAN+U single point with band energies, 17 runs (128 atoms, 40 k-points, spin-polarised): from 4.8 min (bands at 1 k-point) to 46 min (bands at 99 k-points) on 16 vCPUs, summing to 7.0 h.", "BoltzTraP2, band interpolation and Boltzmann transport, 2 runs (128 atoms, 86 bands): 9 s (63 irreducible k-points) and 16 s (221 irreducible k-points) on 4 vCPUs (AMD EPYC).", "Together these used 113 vCPU-hours."]}}